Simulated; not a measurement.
{"molecule": "Ir(OH)", "what": "The cross section and rate for the ionisation of hydroxoiridium by electrons, with its polarisability, in the gas", "formula": "HIrO", "ligands": {"OH": "hydroxo"}, "about": "Each species is calculated as one molecule in vacuum, in its lowest form found. Molecules are chosen to fill series, and some have never been made.", "series": ["The ions of M(OH), in the gas", "The ions of IrX, in the gas", "The ions of IrOₙ(OH), in the gas", "The ions of IrFₙ(OH), in the gas", "The ions of IrClₙ(OH), in the gas", "The ions of Ir(OH)ₙ, in the gas"], "method": {"structure": "The lowest form found of the neutral, a triplet, from starts that the learned potential OrbMol-v2 proposed. It was relaxed in ωB97X-D3(BJ), in PySCF.", "cross_section": "The binary-encounter-Bethe (BEB) model of Kim and Rudd (Phys. Rev. A 50, 3954), a formula with no fitted constant, on the binding and kinetic energies of Hartree–Fock orbitals from PySCF 2.15.1. Those are in def2-TZVP. The level with the largest share (100%) of the orbital that ωB97X-D3(BJ)'s ion lacks is moved to ωB97M-V's vertical ionisation energy, as is any that lies above that, and the others keep Hartree–Fock's energies, which are often too deep. The rates depend strongly on those levels, so they're rougher than the peak. It's the total over all the ions that a collision gives, but leaves out excitation followed by autoionisation. Orbitals of like energies are listed together. Atoms beyond Ne have that basis uncontracted, and SBKJC core potentials, after Huo and Kim (Chem. Phys. Lett. 319, 576). Ionisation from those cores is left out.", "on_G₀W₀'s_levels": "The same sum, on ωB97X-D3(BJ)'s orbitals in that basis, with their binding energies from PySCF's G₀W₀ (density-fitted, by analytic continuation), and with no level moved. Each estimates a band of the photoelectron spectrum, without spin–orbit coupling, though beyond about 20 eV a real band often breaks up into satellites. Levels that DFT puts deeper than 40 eV only keep DFT's energies, and are marked so. A level's make-up is Löwdin's, in the free atoms' orbitals. Each spin has levels of its own, which only roughly stand for the ion's multiplets.", "dipole_and_polarisability": "ωB97M-V without its VV10 term, in PySCF, with all electrons in x2c-TZVPPall and diffuse functions. The polarisability is the electronic part alone, from the dipole in small static fields."}, "checks_against_measurements": ["On 1 measured peak cross section of a transition metal's compound, BEB on Hartree–Fock's levels is off by 0.30 Å² (2.0%), but that is too few to judge. BEB on G₀W₀'s levels is off by 9.7%.", "The rates, and the cross sections away from the peak, aren't checked.", "On 23 measured first photoelectron bands of transition metals' compounds (mostly closed shells), G₀W₀ is off by a mean of 0.25 eV (2.6%) and at most 0.7 eV, which passes the limit of 5% that was set beforehand. Their deeper levels aren't checked.", "On 16 measured polarisabilities (of hydrides, halides, three metallocenes and OsO4), ωB97M-V is off by a mean of 0.31 Å³ (3.6%), which passes the limit of 6% that was set beforehand, as do its trends. It had no case like this one, so this counts as unchecked."], "doubts": ["Some of these results are doubtful; see the notes after them."], "vertical_ionisation_energy_eV": {"ωB97M-V": 8.76, "PBE0-D3(BJ)": 8.69, "r²SCAN-D4": 8.77, "B2GP-PLYP-D3(BJ)": 8.77, "CCSD(T)": 8.78}, "Hartree–Fock_orbitals_[binding_eV,kinetic_eV,electrons]": [[8.8, 43.9, 1], [9.1, 31.8, 1], [10.2, 62.0, 1], [10.4, 58.2, 1, "moved to the ionisation energy"], [11.1, 66.2, 1], [11.5, 60.6, 2], [12.3, 59.0, 1], [12.8, 55.5, 1], [14.3, 58.5, 1], [14.7, 59.6, 1], [15.1, 56.3, 1], [17.8, 52.1, 2], [34.9, 73.9, 2], [64.6, 60.6, 3], [67.9, 59.8, 3], [112.4, 45.9, 1], [114.9, 45.4, 1], [558.9, 794.5, 2]], "BEB_cross_section_Å²": {"10 eV": 0.239, "12 eV": 0.821, "15 eV": 1.96, "20 eV": 3.79, "30 eV": 6.14, "50 eV": 7.95, "70 eV": 8.34, "100 eV": 8.19, "200 eV": 6.69, "500 eV": 4.05, "1000 eV": 2.49}, "its_peak": {"eV": 76, "Å²": 8.36}, "BEB_rate_coefficient_for_Maxwellian_electrons_m³_per_s": {"kT = 2 eV": {"value": 4e-16, "with_the_methods'_highest_and_lowest_ionisation_energies": [4e-16, 4.1e-16]}, "kT = 3 eV": {"value": 2.7e-15, "with_the_methods'_highest_and_lowest_ionisation_energies": [2.7e-15, 2.7e-15]}, "kT = 5 eV": {"value": 1.5e-14, "with_the_methods'_highest_and_lowest_ionisation_energies": [1.5e-14, 1.5e-14]}, "kT = 10 eV": {"value": 6.6e-14, "with_the_methods'_highest_and_lowest_ionisation_energies": [6.5e-14, 6.6e-14]}}, "on_G₀W₀'s_levels": {"G₀W₀_levels_[binding_eV,kinetic_eV,electrons,make-up]": [[8.2, 35.0, 1, "51% Ir 6s, 44% Ir 5d"], [8.8, 60.4, 1, "88% Ir 5d"], [9.0, 57.1, 1, "100% Ir 5d"], [9.2, 36.0, 1, "51% Ir 6s, 40% Ir 5d"], [9.6, 66.4, 1, "61% Ir 5d, 37% O 2p"], [9.9, 59.8, 2, "93% Ir 5d"], [10.6, 58.7, 1, "99% Ir 5d"], [11.9, 55.7, 1, "83% O 2p"], [13.2, 58.6, 2, "67% O 2p, 29% Ir 5d"], [13.5, 60.5, 1, "69% O 2p, 26% Ir 5d"], [16.8, 54.4, 2, "68% O 2p"], [30.5, 75.0, 2, "75% O 2s"], [58.7, 60.9, 3, "100% Ir 5p", "DFT's"], [60.3, 60.6, 3, "100% Ir 5p", "DFT's"], [102.7, 46.8, 2, "100% Ir 5s", "DFT's"], [523.4, 793.9, 2, "100% O 1s", "DFT's"]], "BEB_cross_section_Å²": {"10 eV": 0.392, "12 eV": 1.31, "15 eV": 2.78, "20 eV": 4.89, "30 eV": 7.43, "50 eV": 9.3, "70 eV": 9.65, "100 eV": 9.38, "200 eV": 7.57, "500 eV": 4.54, "1000 eV": 2.77}, "its_peak": {"eV": 72, "Å²": 9.65}, "BEB_rate_coefficient_for_Maxwellian_electrons_m³_per_s": {"kT = 2 eV": 6.1e-16, "kT = 3 eV": 3.8e-15, "kT = 5 eV": 2e-14, "kT = 10 eV": 8.2e-14}, "agreement": "Its first level, at 8.23 eV, is 5% below ωB97M-V's vertical ionisation energy without its spin–orbit shift. Its peak is 16% above that on Hartree–Fock's levels, and its rate at kT = 3 eV is 43% above theirs."}, "in_ωB97M-V": {"dipole_moment_D": 2.07, "mean_polarisability_Å³": 7.3}, "atoms_in_ωB97X-D3(BJ)_Å": "Ir 0.000 0.000 0.000; O -0.889 1.008 -1.292; H -0.276 1.619 -1.723", "notes_on_the_results": {"doubts": ["The lowest state of Ir(OH)⁺ at the neutral's structure differs from the neutral's by more than one electron's orbital, so a spectrum's first strong band may be another's."]}, "run_times": ["ωB97X-D3(BJ) relaxations of a neutral species, with its vibrations, and its single points in four functionals and with spin–orbit coupling, and its ions at that structure, its Hartree–Fock orbitals and its dipole in small fields, in PySCF (3 atoms): 732 s on 4 vCPUs (AMD EPYC).", "ωB97X-D3(BJ) single points of a neutral and its cation, with the neutral's Hartree–Fock orbitals and G0W0 levels, in PySCF (3 atoms): 17 s on 4 vCPUs (AMD EPYC)."]}